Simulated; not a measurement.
{"formula": "Ca2NiRh4Sb3", "space_group": "P-4m2", "property": "Bader charges", "method": {"name": "r²SCAN, with Bader's analysis of the density", "program": "our DFT code", "known_error": "In our tests on over 100 crystals, our DFT code's and VASP's mean charges of an element differed by 0.01 e in the median, and by about 0.3 e at most, in perchlorates, where our DFT code's match a calculation with all the electrons."}, "notes": ["Sites are numbered by element in the order of the structure's list, and are given only where an element's atoms differ by 0.05 e or more.", "A Bader charge is not an oxidation state: in a salt it's usually smaller, and in an alloy it also counts how the atoms share the space.", "Our own script averages the atoms' charges, and gives any maximum of the density on a bond between two like atoms of a non-metal or metalloid to those atoms.", "Electrons between the atoms, as in an electride, count as an atom's unless the density has a maximum there.", "The values leave out spin–orbit coupling.", "The remaining notes are on the crystal's structure and ground state.", "r²SCAN can give a metal moments that are too large, or that the real one lacks, and can choose the wrong order."], "values": {"mean_charges_e": {"Ca": 1.44, "Ni": 0.01, "Rh": -0.78, "Sb": 0.08}, "charges_of_unlike_sites_e": {"Rh1": -0.59, "Rh2": -0.58, "Rh3": -0.98, "Sb1": 0.16, "Sb2": 0.04}, "mean_basin_volumes_Å3": {"Ca": 13.9, "Ni": 14.9, "Rh": 21.7, "Sb": 23.0}}, "structure": {"cell": {"a": 4.285, "c": 10.811}, "sites": [["Ca", "2g", 0, 0.5, 0.2378], ["Ni", "1a", 0, 0, 0], ["Rh", "1c", 0.5, 0.5, 0.5], ["Rh", "1d", 0, 0, 0.5], ["Rh", "2g", 0, 0.5, 0.8733], ["Sb", "1b", 0.5, 0.5, 0], ["Sb", "2g", 0, 0.5, 0.6376]], "relaxed_in": "r²SCAN", "starting_structure": "a calculated one from the Alexandria database"}, "ground_state": {"method": "r²SCAN", "program": "our DFT code", "energy_above_hull_meV_per_atom": 62, "magnetic_order": "ferromagnetic"}, "run_times": {"this_property": ["Our DFT code, r²SCAN single point with Bader charges (10 atoms, 512 k-points, spin-polarised): 57 s on 16 vCPUs (AMD EPYC)."]}}